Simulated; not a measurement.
{"material": "amorphous SiO₂/largely crystalline HfO₂ with an oxide layer of 75% Ca and 25% W", "family": "dipole layers between amorphous silica and largely crystalline hafnia", "design": {"dopant": "W", "codopant": "Ca", "share": 75}, "added_cations_1e14_per_cm2": {"Ca": 5.44, "W": 1.81}, "method": "Learned potentials made this structure. NEP89 quenched the two films, and PET-MAD relaxed them, and then, with every mass set to 25 u, melted the middle of the stack at 5000 K, held it at 3200 K for 4.5 ps, cooled it to 1400 K in 9 ps and then to 100 K, and relaxed it. r²SCAN at 500 eV (PAW, Γ point, dipole correction) then relaxed it for up to 12 steps, towards 0.12 eV/Å. Atoms tagged 0 stayed where the potentials put them, and those tagged 2 moved as one body. The undoped stacks' and crystalline oxides' values were calculated beforehand in the DFT code, with the same PAW files. A threshold shift is the vacuum step of a blank, which is the same stack with a layer of HfO₂, less this stack's.", "check_against_measurements": "This method missed its check: for six elements, differences between mean shifts were 0.32 V off, where 0.25 was allowed and predicting no change gives 0.44. That supports a large change's direction, and not its size. The other quantities are unchecked. No measured shift was compared for Ca. No measured shift was compared for W.", "limits": "There is no silicon channel, gate metal or fixed charge, and the layer was put at the interface by hand. The potentials have no explicit long-range electrostatics. PET-MAD's energies favour large dipoles more than r²SCAN's do, so it probably exaggerates differences between layers. The slab's free faces can set its gap. The melt's height is fixed by an assumed volume for each oxide, which the added thickness mostly repeats.", "note": "This is one small glass. Its step scatters from glass to glass by 0.6 to 1.2 V, depending on the layer, so only the mean of many is a prediction. A state's shares are as the DFT code divides it among the atoms, and another division would give other shares.", "zero_of_the_shifts": "The blank only adds HfO₂ to HfO₂, which should shift nothing, yet its vacuum step lies 0.26 ± 0.05 V from that of the stack with no layer, for an unknown cause. So the zero of these shifts is unsure by about that much, and those from the blank were mostly more negative than the measured ones.", "threshold_shift_of_all_cells_V": {"mean": -0.67, "standard_error": 0.084, "cells": 128, "mean_from_the_stack_with_no_layer": -0.406}, "r2SCAN": {"vacuum_step_hafnia_less_silica_eV": -0.185, "slab_gap_eV": 3.324, "highest_filled_state_shares": {"O": 0.96, "Si": 0.0, "Hf": 0.03, "Ca": 0.0, "W": 0.0}, "lowest_empty_state_shares": {"O": 0.4, "Si": 0.01, "Hf": 0.04, "Ca": 0.03, "W": 0.53}, "threshold_shift_V": -1.459, "largest_force_left_eV_per_angstrom": 0.108, "dopants": {"Ca": {"effective_coordination_number": 4.44, "oxygen_bond_angstrom": 2.318, "share_of_its_oxygens_on_Si": 0.45, "share_of_its_oxygens_on_Hf": 0.45}, "W": {"effective_coordination_number": 4.29, "oxygen_bond_angstrom": 1.819, "share_of_its_oxygens_on_Si": 0.0, "share_of_its_oxygens_on_Hf": 0.56}}, "Si_O_Si_bridges": 44, "oxygens_on_one_Si": 8, "O_O_bonds": 0}, "structure_from_the_learned_potentials": {"cell_angstrom": [10.5, 10.5, 29.0], "elements": "O Si Si O O Si Si O O Si O O Si O O O O O Si O O O O O O O O O Si O O Si O O O Si Si O O O Si O O O Si O O Si O O Si Si Si O Si O O O O Si O O Si Si Si O Si Si O O O O O O Hf O Hf Hf O O O O Hf Hf O Hf O O O O O O Hf Hf O O Hf Hf O O Hf O O Hf Hf O O O O Hf Hf O O Hf O O Hf O O O O O Hf O O Hf O Hf O Hf O O O O Hf O O O Hf O O O O Hf O Ca W O O O Ca Ca O O Ca W Ca O O O O O Ca O", "tags": "01110100000101101000111101010101000000001111011110100011100101011101100111221122212122111222121122112212222111121121112212121211122222121122112111111111111111111111", "positions_angstrom": [[0.079, 10.281, 7.61], [7.796, 3.27, 11.579], [7.777, 6.33, 12.128], [1.172, 3.649, 9.771], [1.404, 2.57, 7.406], [6.647, 3.472, 8.976], [5.028, 10.358, 6.974], [2.867, 2.865, 5.296], [10.083, 4.404, 7.629], [9.795, 4.608, 6.018], [2.537, 8.238, 8.378], [7.838, 3.023, 9.977], [1.362, 2.436, 5.784], [8.024, 0.15, 16.45], [3.364, 3.308, 11.341], [9.0, 10.304, 5.451], [8.794, 7.546, 11.618], [5.268, 10.115, 8.553], [1.043, 3.939, 8.206], [8.203, 4.44, 5.667], [8.131, 9.505, 9.275], [6.381, 6.385, 11.191], [0.864, 2.153, 11.819], [0.25, 8.758, 10.01], [4.459, 1.349, 6.67], [9.984, 10.105, 12.062], [0.972, 0.906, 5.394], [6.235, 7.642, 8.877], [0.024, 10.211, 5.972], [1.488, 4.913, 12.078], [4.045, 9.175, 6.441], [4.819, 2.537, 11.182], [6.815, 3.069, 7.45], [0.403, 8.743, 5.451], [2.076, 5.134, 7.811], [9.358, 0.05, 8.662], [3.682, 5.298, 8.033], [0.218, 3.483, 5.258], [10.279, 6.094, 5.568], [7.656, 1.917, 5.331], [5.878, 6.25, 9.636], [0.747, 7.599, 12.335], [8.324, 4.774, 11.953], [3.51, 2.141, 14.051], [0.621, 7.326, 6.191], [4.331, 5.65, 9.518], [6.162, 3.179, 12.059], [6.517, 9.153, 9.459], [4.613, 9.843, 14.178], [2.228, 7.192, 5.98], [10.145, 8.515, 11.567], [4.264, 2.882, 6.142], [7.805, 0.562, 6.196], [8.265, 0.832, 7.741], [10.035, 1.178, 11.486], [5.315, 2.782, 9.642], [6.739, 5.084, 8.946], [6.435, 10.212, 6.192], [4.238, 3.925, 7.399], [1.851, 6.512, 11.727], [4.31, 6.599, 7.279], [1.517, 6.547, 10.09], [3.308, 7.849, 6.989], [1.728, 3.494, 11.292], [1.109, 7.717, 9.069], [9.917, 0.975, 9.872], [7.058, 3.302, 5.879], [8.596, 9.286, 17.06], [3.312, 7.013, 12.085], [5.545, 3.432, 5.262], [0.199, 7.421, 7.776], [8.774, 2.062, 12.122], [1.693, 7.497, 19.639], [1.982, 0.11, 14.983], [4.232, 3.755, 22.217], [0.35, 3.758, 23.691], [6.768, 8.906, 19.862], [3.775, 6.285, 16.575], [5.648, 5.51, 21.734], [3.118, 5.505, 21.929], [2.792, 0.254, 23.739], [7.126, 0.278, 20.305], [6.896, 2.004, 23.317], [1.68, 5.432, 19.669], [8.37, 5.506, 21.929], [6.897, 9.004, 23.317], [5.404, 9.183, 18.541], [10.288, 9.132, 17.152], [8.467, 9.038, 18.7], [8.041, 7.254, 23.741], [5.601, 3.758, 23.689], [5.645, 2.008, 21.732], [10.372, 2.111, 19.386], [1.647, 9.003, 23.319], [0.244, 1.512, 17.398], [8.485, 2.214, 18.62], [1.647, 5.504, 23.32], [4.234, 7.255, 22.218], [4.568, 1.06, 11.696], [0.172, 5.482, 18.4], [1.647, 2.004, 23.317], [0.351, 0.258, 23.69], [3.244, 5.524, 18.465], [9.484, 3.755, 22.217], [9.483, 7.257, 22.217], [0.35, 7.26, 23.693], [0.396, 2.009, 21.733], [5.405, 2.01, 18.463], [9.967, 0.257, 20.122], [0.002, 8.873, 19.496], [5.322, 5.511, 19.445], [3.119, 9.004, 21.929], [9.563, 7.182, 20.166], [8.559, 5.514, 19.406], [8.042, 0.254, 23.74], [3.325, 8.352, 17.19], [6.838, 2.132, 19.745], [1.705, 3.17, 19.359], [2.792, 7.252, 23.742], [3.118, 2.007, 21.928], [6.992, 6.821, 19.709], [8.369, 9.006, 21.929], [1.412, 0.016, 16.998], [2.793, 3.754, 23.743], [7.663, 8.114, 16.396], [9.482, 0.256, 22.216], [4.279, 3.778, 20.136], [3.548, 2.01, 19.19], [3.848, 0.236, 20.094], [4.232, 0.256, 22.216], [5.6, 0.259, 23.69], [0.398, 5.51, 21.735], [8.369, 2.006, 21.927], [5.6, 7.258, 23.692], [3.423, 8.794, 19.152], [0.397, 9.008, 21.733], [4.372, 7.261, 20.148], [8.485, 5.535, 17.384], [6.897, 5.504, 23.319], [5.647, 9.008, 21.734], [1.682, 9.938, 18.878], [6.956, 4.247, 19.659], [8.043, 3.754, 23.741], [7.131, 6.144, 15.766], [5.88, 9.19, 10.919], [8.428, 2.378, 16.422], [10.324, 5.533, 16.443], [7.023, 4.184, 15.375], [9.327, 6.296, 15.192], [1.474, 6.173, 16.195], [2.181, 3.032, 15.889], [5.195, 7.767, 12.984], [2.442, 10.2, 12.274], [3.63, 4.608, 15.566], [3.808, 9.858, 10.483], [3.239, 0.38, 13.696], [5.187, 3.8, 14.263], [7.167, 6.598, 13.581], [9.625, 3.872, 20.177], [10.45, 3.826, 15.942], [2.92, 1.394, 17.355], [5.202, 7.067, 15.269], [5.565, 9.197, 16.321], [5.622, 5.875, 17.459]]}, "structure_after_r2SCAN": {"cell_angstrom": [10.5, 10.5, 29.0], "elements": "O Si Si O O Si Si O O Si O O Si O O O O O Si O O O O O O O O O Si O O Si O O O Si Si O O O Si O O O Si O O Si O O Si Si Si O Si O O O O Si O O Si Si Si O Si Si O O O O O O Hf O Hf Hf O O O O Hf Hf O Hf O O O O O O Hf Hf O O Hf Hf O O Hf O O Hf Hf O O O O Hf Hf O O Hf O O Hf O O O O O Hf O O Hf O Hf O Hf O O O O Hf O O O Hf O O O O Hf O Ca W O O O Ca Ca O O Ca W Ca O O O O O Ca O", "tags": "01110100000101101000111101010101000000001111011110100011100101011101100111221122212122111222121122112212222111121121112212121211122222121122112111111111111111111111", "positions_angstrom": [[0.079, 10.281, 7.61], [7.785, 3.286, 11.57], [7.842, 6.354, 11.996], [1.128, 3.663, 9.768], [1.404, 2.57, 7.406], [6.656, 3.507, 8.963], [5.028, 10.358, 6.974], [2.867, 2.865, 5.296], [10.083, 4.404, 7.629], [9.795, 4.608, 6.018], [2.537, 8.238, 8.378], [7.837, 3.056, 9.962], [1.362, 2.436, 5.784], [8.309, 0.215, 15.999], [3.337, 3.316, 11.247], [9.0, 10.304, 5.451], [8.85, 7.557, 11.467], [5.268, 10.115, 8.553], [1.043, 3.939, 8.206], [8.203, 4.44, 5.667], [8.142, 9.494, 9.247], [6.437, 6.384, 11.08], [0.83, 2.207, 11.82], [0.276, 8.813, 9.978], [4.459, 1.349, 6.67], [9.968, 10.129, 12.042], [0.972, 0.906, 5.394], [6.233, 7.669, 8.803], [0.024, 10.211, 5.972], [1.519, 4.96, 12.06], [4.045, 9.175, 6.441], [4.806, 2.576, 11.146], [6.815, 3.069, 7.45], [0.403, 8.743, 5.451], [2.076, 5.134, 7.811], [9.358, 0.05, 8.662], [3.682, 5.298, 8.033], [0.218, 3.483, 5.258], [10.279, 6.094, 5.568], [7.656, 1.917, 5.331], [5.897, 6.267, 9.553], [0.766, 7.638, 12.302], [8.348, 4.787, 11.884], [3.58, 2.175, 13.824], [0.621, 7.326, 6.191], [4.348, 5.659, 9.499], [6.16, 3.157, 12.049], [6.531, 9.157, 9.431], [4.697, 9.897, 13.785], [2.228, 7.192, 5.98], [10.173, 8.554, 11.534], [4.264, 2.882, 6.142], [7.805, 0.562, 6.196], [8.265, 0.832, 7.741], [10.03, 1.203, 11.478], [5.318, 2.851, 9.622], [6.748, 5.115, 8.836], [6.435, 10.212, 6.192], [4.238, 3.925, 7.399], [1.848, 6.552, 11.67], [4.31, 6.599, 7.279], [1.442, 6.532, 10.05], [3.308, 7.849, 6.989], [1.714, 3.528, 11.283], [1.095, 7.734, 9.064], [9.908, 0.993, 9.86], [7.058, 3.302, 5.879], [8.887, 9.352, 16.624], [3.307, 7.134, 11.874], [5.545, 3.432, 5.262], [0.199, 7.421, 7.776], [8.754, 2.07, 12.109], [1.997, 7.659, 19.244], [2.069, 0.1, 14.561], [4.603, 3.89, 21.744], [0.721, 3.893, 23.219], [6.979, 9.006, 19.348], [3.906, 6.375, 16.203], [6.018, 5.645, 21.261], [3.488, 5.64, 21.456], [3.163, 0.389, 23.267], [7.361, 0.392, 19.734], [7.266, 2.139, 22.845], [1.856, 5.655, 19.253], [8.74, 5.641, 21.456], [7.267, 9.139, 22.845], [5.622, 9.238, 17.993], [10.576, 9.188, 16.736], [8.735, 9.14, 18.26], [8.412, 7.389, 23.268], [5.972, 3.893, 23.216], [6.016, 2.143, 21.259], [10.745, 2.196, 18.866], [2.018, 9.138, 22.846], [0.635, 1.54, 16.918], [8.852, 2.378, 18.139], [2.017, 5.639, 22.847], [4.604, 7.39, 21.746], [4.551, 1.063, 11.55], [0.502, 5.685, 17.853], [2.017, 2.139, 22.844], [0.721, 0.393, 23.218], [3.506, 5.745, 18.131], [9.854, 3.89, 21.744], [9.853, 7.392, 21.745], [0.721, 7.395, 23.221], [0.766, 2.144, 21.261], [5.762, 2.192, 17.882], [10.2, 0.406, 19.665], [0.26, 9.039, 19.067], [5.633, 5.635, 19.021], [3.49, 9.139, 21.456], [9.936, 7.269, 19.697], [8.894, 5.637, 18.942], [8.413, 0.389, 23.267], [3.28, 8.71, 16.801], [7.168, 2.263, 19.224], [2.094, 3.203, 18.667], [3.162, 7.387, 23.269], [3.489, 2.142, 21.455], [7.331, 6.94, 19.217], [8.739, 9.141, 21.456], [1.853, -0.106, 16.59], [3.163, 3.889, 23.27], [7.924, 8.199, 15.973], [9.853, 0.391, 21.743], [4.655, 3.865, 19.652], [3.919, 2.11, 18.682], [4.229, 0.365, 19.627], [4.602, 0.391, 21.744], [5.971, 0.394, 23.217], [0.768, 5.645, 21.262], [8.739, 2.141, 21.455], [5.97, 7.393, 23.22], [3.672, 8.971, 18.779], [0.768, 9.143, 21.26], [4.757, 7.45, 19.689], [8.807, 5.727, 16.924], [7.268, 5.639, 22.846], [6.018, 9.143, 21.262], [1.931, 10.141, 18.598], [7.315, 4.376, 19.212], [8.413, 3.889, 23.269], [7.304, 6.222, 15.475], [5.892, 9.173, 10.88], [8.922, 2.39, 15.948], [10.58, 5.726, 15.914], [7.35, 4.266, 15.058], [9.577, 6.446, 14.666], [1.741, 6.382, 15.652], [2.252, 3.044, 15.836], [5.233, 7.755, 12.799], [2.394, 10.298, 11.935], [3.836, 4.614, 15.408], [3.768, 9.694, 10.359], [3.331, 0.451, 13.309], [5.421, 3.421, 14.549], [7.235, 6.714, 13.413], [10.098, 4.04, 19.672], [10.694, 4.003, 15.462], [3.335, 1.318, 16.889], [5.295, 7.276, 15.03], [5.89, 9.412, 15.833], [5.865, 5.91, 17.038]]}, "run_times": ["melt and quench of 2 cells with the learned potential PET-MAD, 64 runs (164 atoms): 2,000 to 4,723 s each on 4 vCPUs (AMD EPYC, Intel Xeon).", "r²SCAN relaxation, 128 runs (164 atoms): 108 to 701 s each on 16 vCPUs (AMD EPYC, Intel Xeon).", "HSE06 single point, 4 runs (164 atoms): 412 to 460 s each on 16 vCPUs (AMD EPYC)."]}